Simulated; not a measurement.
{"property": "capture of carriers at a defect's level", "host": "monoclinic HfO₂", "formula": "HfO2", "space_group": "P2_1/c", "defect": "F on a site of O next to a vacancy of Hf", "symbol": "F_O–v_Hf", "level": "(-1/-2)", "lies_on": "site 2 of O's 2 kinds (3 Hf at a mean 2.08 Å in the crystal)", "method": "Every value is calculated by DFT, and not measured, in our plane-wave PAW DFT code. Each is under its method's name: the screened hybrid HSE06; DD-r²SCAN, which is r²SCAN with a share of 1/ε∞ = 0.22 of unscreened exact exchange; the middle-range hybrid HISS; or plain r²SCAN, whose gap is too narrow. The cell has 144 sites, on r²SCAN's lattice, with one mean-value k-point and smooth cutoffs centred on 510 eV (HSE06 and HISS) and 570 eV (DD-r²SCAN and r²SCAN). Each charge's start came from a search of many sites, shapes and spins in r²SCAN and HSE06, on an earlier build. HSE06 relaxed those starts. To find two states that a downhill path joins, one charge's structure is then given the other charge and relaxed. Each method relaxed both states at those spins, and followed each along the line through the minima, with closed shells kept unpolarised. Lower electronic states were searched for at both minima's structures, and not at the other points. The points take a looser SCF tolerance than the default, which moved a test's energy by under 0.2 meV. Where the carrier leaves its orbital on the defect, the difference of the two curves is extended as a straight line. Levels have Kumagai and Oba's correction (Phys. Rev. B 89, 195205), and count from that method's own band edges. The ions beyond the cell are added, as a second vibration that a point charge displaces, to the relaxation energies, Huang–Rhys factors, light, barriers and cross-sections. Cross-sections follow Alkauskas, Yan and Van de Walle (Phys. Rev. B 90, 075202), on each method's anharmonic curves. All take HSE06's electron–phonon coupling with the bands within 26 meV of the edge, uncorrected for the cell's charge, and a point charge's Sommerfeld factor at HSE06's harmonic mean mass. That analysis is by our own code. There is no spin–orbit coupling, dispersion term, vibrational entropy or narrowing of the gap by vibrations.", "lab_check": {"result": "This kind missed most of the marks that were set before it was compared with measurements. Only its levels passed. The figures are HSE06's, mostly for Si, Ge and GaN, and no gate oxide or silicon nitride was checked.", "levels": "Passed in HSE06 and DD-r²SCAN, and missed in the other two. 55 of 57 were found, and missed by 0.13 eV on average (10% of the gap), and by up to 0.67. DD-r²SCAN's missed by 0.13, HISS's by 0.18 and r²SCAN's by 0.28. Differences within a host missed by 0.14 eV, which is 90% of their mean size, though those over 0.2 eV had the right sign in 93% of pairs. The only three in oxides (Ga₂O₃ and ZnO) were all about 0.4 eV too shallow (34 to 71% of their depth). HSE06's gaps of GaN and AlN are 8% too narrow, and the other hybrids' 5 to 16% too wide. Oxides' gaps may be further off.", "relaxation_energies": "Missed. 20 were too large by 0.17 eV on average (53% of the measured mean), as an offset and not a factor, and the other hybrids' were larger still. In GaN about 0.07 eV of that comes from how the measured ones are defined. Changes within a host were good to 28%, and those over 0.1 eV had the right sign in 96% of pairs. Ten phonon energies were 37% too low, largely as they leave out the ions beyond the cell.", "light": "Missed. All 16 energies were too low, by 0.45 eV on average (17%; DD-r²SCAN's missed by 12% and HISS's by 11%) and by up to 1.3 in ZnO, though changes over 0.2 eV within a host all had the right sign. Ten widths in GaN were within 11% on average, but their order was unreliable.", "cross_sections": "Missed badly. 30 of 44 got a value. The 16 that release under three times their relaxation energy were off by a median factor of 10, and by up to 10⁵. The other 14 were off by a median factor of about 6,000, and by up to 10¹⁰ or more, nearly all too low, as were all 7 at attractive centres.", "barriers": "Missed. The cross-sections' own had a value for only 11, which missed by 0.02 eV on average, or as much as their size. Of the 16 classical barriers on the curves, 8 were under 0.1 eV, and the rest were 0.12 to 2.3 eV. So a high barrier or a small cross-section here doesn't show that the real capture is slow."}, "known_error": "A random sample, of 69 levels of 25 defects, was repeated in HSE06 in a cell about twice as large, at one k-point. In gaps over 2 eV the levels moved by 0.3% of the gap on average, the relaxation energies by 1.5% of their mean and the barriers by 5% of theirs. In narrower gaps those were 1.3%, 7% and 27%, the last mostly in a few cases. Cross-sections typically moved under twofold, but at worst by over 10⁵ (in Ge). By the later, fuller set of those repeats, about one in nine distances between the minima, and one in seven Huang–Rhys factors, moved by 10% or more. Searching 26 crossings in all coordinates changed their barriers by about 20% of their mean, and lowered 5 by over 0.1 eV. In a small cell, VASP's HSE06 repeated 172 sums of the two relaxation energies to 0.3% of their mean in the wider gaps, and to 0.5% in the narrower. In one more it ended in another electronic state, and was 55% higher. A barrier that rests on an extended curve is rough. Searching 61 defects again, with three times the random moves, found a lower state at 7 of their 183 stable charges (4%).", "definitions": "Q is the mass-weighted distance along the straight line from the higher charge's minimum (x = 0) to the lower's (x = 1). A charge's relaxation energy is its energy at the other's structure above its own minimum. Its phonon energy is from the cell's curvature along Q about that minimum, and its Huang–Rhys factor counts the phonons in its relaxation. A barrier on the curves is the least classical energy at which the two states meet, with the carrier at its band's edge. Tunnelling or a crossing off the line can make a real activation energy far lower, and a repulsive centre's field adds to it. Marcus's is (released − λ)²/4λ, for the mean relaxation energy λ, where the two are within twofold. A capture is inverted if it releases more than the final charge's relaxation energy. Light's energies are vertical ones, between the level and that band's edge. They're given where they lie in the gap and both charges keep the carrier on the defect, and don't show that it glows. A width is at half height, for a Gaussian. It takes one vibration along the line for all those in the cell, and so is narrower than they would give wherever soft and stiff ones both take part. A cross-section is for direct capture by many phonons alone, into one final structure, and is the coefficient over √(3kT/m), with the density-of-states mass. It leaves out capture through excited or hydrogen-like states, other vibrations, Auger capture and light, so a real one can be far larger. The carrier is taken to be in its band, though many oxides trap holes by themselves. A host's atom between the sites, with an empty site beside it, has sometimes just swung aside by about 1 Å, with its bonds whole. A small v is a vacancy.", "notes_with_values_in_HSE06_unless_they_name_another_method": ["In this host HSE06 traps a hole with no defect, about 0.11 eV from its band's edge. So a defect binds one only by as much as its level is deeper than that.", "Some of these results are doubtful; see the notes after them."], "band_gap_eV": {"HSE06": 5.72, "DD-r²SCAN": 6.58, "HISS": 6.58, "r²SCAN": 4.59}, "level_above_valence_band_eV": {"HSE06": 2.14, "DD-r²SCAN": 2.31, "HISS": 2.61, "r²SCAN": 1.17}, "distance_between_the_minima_u½Å": {"HSE06": 7.26, "DD-r²SCAN": 7.29, "HISS": 7.13, "r²SCAN": 7.26}, "longest_move_of_an_atom_Å": {"HSE06": 1.13, "DD-r²SCAN": 1.16, "HISS": 1.11, "r²SCAN": 1.14}, "part_of_each_relaxation_energy_from_ions_beyond_the_cell_eV": 0.28, "states": [{"charge": -1, "net_spin_μB": 0, "structure_in_HSE06": "One O lies between the sites, with 1 O at 1.43 Å and 2 Hf at 2.21 to 2.43 Å. One F lies on a 3-fold site of O, with 2 Hf at 2.07 to 2.16 Å and 2 O at 2.44 to 2.54 Å. A 7-fold site of Hf is empty, 2.13 Å from the O and 2.14 Å from the F. A 3-fold site of O is empty, 1.33 Å from the O and 2.83 Å from the F. The two empty sites are 2.04 Å apart. Those two atoms are 2.98 Å apart.", "relaxation_is_a_rough_one_from_an_extended_curve_in": "HSE06 and DD-r²SCAN", "relaxation_energy_eV": {"HSE06": 3.08, "DD-r²SCAN": 3.24, "HISS": 3.91, "r²SCAN": 1.75}, "phonon_energy_meV": {"HSE06": 70, "DD-r²SCAN": 68, "HISS": 78, "r²SCAN": 63}, "Huang_Rhys_factor": {"HSE06": 43.0, "DD-r²SCAN": 47.0, "HISS": 50.0, "r²SCAN": 27.0}}, {"charge": -2, "net_spin_μB": 1, "structure_in_HSE06": "One F lies on a 3-fold site of O, with 2 Hf at 2.09 to 2.16 Å and 1 O at 2.45 Å. A 7-fold site of Hf is empty, 2.09 Å from the F.", "relaxation_is_a_rough_one_from_an_extended_curve_in": "r²SCAN", "relaxation_energy_eV": {"HSE06": 4.02, "DD-r²SCAN": 4.38, "HISS": 4.44, "r²SCAN": 4.08}, "phonon_energy_meV": {"HSE06": 34, "DD-r²SCAN": 35, "HISS": 36, "r²SCAN": 33}, "Huang_Rhys_factor": {"HSE06": 110.0, "DD-r²SCAN": 120.0, "HISS": 120.0, "r²SCAN": 120.0}}], "electron_capture": {"reaction": "F_O–v_Hf(-1) + e⁻ → F_O–v_Hf(-2)", "centre": "repulsive", "energy_released_eV": {"HSE06": 3.58, "DD-r²SCAN": 4.27, "HISS": 3.97, "r²SCAN": 3.41}, "barrier_rests_on_an_extended_curve_in": "HSE06, DD-r²SCAN, HISS and r²SCAN", "barrier_on_the_curves_eV": {"HSE06": 0.08, "DD-r²SCAN": 0.02, "r²SCAN": 0.06}, "Marcus's_barrier_eV": {"HSE06": 0.0, "DD-r²SCAN": 0.01, "HISS": 0.0}, "doubts_on_the_cross_section": "In HSE06, DD-r²SCAN, HISS and r²SCAN the curves cross close to the minimum at which the coupling was taken, where a coupling that is linear in the move vanishes, so the cross-section may be off tenfold or more, mostly by being too small. The coupling was taken at a minimum beyond the stretch over which the curves follow one orbital, so it may be another orbital's.", "direct_multiphonon_cross_section_at_300_K_cm²": {"HSE06": 1.3e-17, "DD-r²SCAN": 2e-17, "HISS": 7.4e-18, "r²SCAN": 2.1e-17}, "its_range_among_the_hybrids_in_decades": 0.4, "in_HSE06": {"coupling_eV_per_u½Å": 0.21, "coupling_taken_at": "F_O–v_Hf(-1)", "Sommerfeld_factor_at_300_K": 0.009, "coefficient_at_300_K_cm³_per_s": 1.2e-10, "cross_section_cm²": {"150 K": 2.3e-18, "450 K": 3.6e-17}, "its_activation_energy_near_300_K_eV": 0.07}}, "hole_capture": {"reaction": "F_O–v_Hf(-2) + h⁺ → F_O–v_Hf(-1)", "centre": "attractive", "energy_released_eV": {"HSE06": 2.14, "DD-r²SCAN": 2.31, "HISS": 2.61, "r²SCAN": 1.17}, "barrier_rests_on_an_extended_curve_in": "r²SCAN", "Marcus's_barrier_eV": {"HSE06": 0.14, "DD-r²SCAN": 0.15, "HISS": 0.15}, "doubts_on_the_cross_section": "The coupling was taken at a minimum beyond the stretch over which the curves follow one orbital, so it may be another orbital's. An attractive centre often captures much faster through its hydrogen-like states.", "direct_multiphonon_cross_section_at_300_K_cm²": {"HSE06": 1.9e-22, "DD-r²SCAN": 2.4e-22, "HISS": 2.2e-24, "r²SCAN": 1.1e-23}, "its_range_among_the_hybrids_in_decades": 2.0, "in_HSE06": {"coupling_eV_per_u½Å": 0.0068, "coupling_taken_at": "F_O–v_Hf(-1)", "Sommerfeld_factor_at_300_K": 30.0, "coefficient_at_300_K_cm³_per_s": 1.2e-15, "cross_section_cm²": {"150 K": "under 1e-24", "450 K": 1.2e-19}, "its_activation_energy_near_300_K_eV": 0.5}}, "agreement_between_methods": {"the_level_lies": {"in the gap's lower half": "HSE06, DD-r²SCAN, HISS and r²SCAN"}, "the_lower_barrier_on_the_curves_is": {"the electron's": "HSE06, DD-r²SCAN, HISS and r²SCAN"}, "the_electron's_capture_is": {"not inverted": "HSE06, DD-r²SCAN, HISS and r²SCAN"}, "the_hole's_capture_is": {"not inverted": "HSE06, DD-r²SCAN, HISS and r²SCAN"}, "range_of_λ_among_the_hybrids_as_percent_of_its_mean": 16}, "atoms_in_HSE06": {"orbital_that_takes_the_carrier": "By Löwdin's projections at x = 0.5 and one k-point, which can make like atoms differ, it has 49% on O1 (mostly p) and 28% on O2 (mostly p), and 2% on the half of the atoms that is furthest from the defect.", "bonds_and_near_distances_that_change_most_Å_from_-1_to_-2": ["O1–O2 1.435 → 2.935", "O1–Hf4 3.401 → 2.208", "O1–Hf5 2.433 → 3.488", "O1–O5 3.236 → 2.670", "O1–O6 2.868 → 3.327", "O3–O1 4.346 → 3.934", "Hf3–O2 2.100 → 1.918", "Hf3–O8 2.101 → 2.266", "Hf5–O2 2.105 → 1.949"], "shortest_distances_between_a_vacancy's_neighbours_Å": ["O–O 1.43 → 2.94 (2.79 in the perfect crystal)", "O–F 2.54 → 2.75 (2.57 in the perfect crystal)", "O–O 2.78 → 2.76 (2.53 in the perfect crystal)", "O–O 2.79 → 2.80 (2.57 in the perfect crystal)", "O–O 2.87 → 2.86 (2.65 in the perfect crystal)", "O–O 3.24 → 2.67 (2.53 in the perfect crystal)"], "columns": "atom | place at x = 0, in Å from the defect's middle | move to x = 1, in Å | moments at x = 0 and 1, in μB | Bader charges likewise", "nearest_atoms": ["O1 | 0.01 1.22 0.56 | 0.03 0.00 -1.13 | 0.00 0.84 | -0.70 -0.77", "F1 | 0.83 -1.62 0.20 | -0.03 0.06 -0.02 | 0.00 0.01 | -0.78 -0.79", "O2 | -0.05 0.28 1.64 | -0.22 -0.20 0.47 | 0.00 0.00 | -0.74 -1.28", "Hf1 | 1.93 -3.22 -0.52 | -0.01 0.03 0.02 | 0.00 0.00 | 2.79 2.79", "Hf2 | 1.87 2.05 -0.32 | 0.09 0.03 -0.13 | 0.00 0.01 | 2.75 2.74", "Hf3 | 1.53 -1.01 2.15 | -0.16 0.08 0.01 | 0.00 0.00 | 2.78 2.77", "Hf4 | -0.69 1.63 -2.74 | 0.06 -0.03 0.10 | 0.00 0.01 | 2.73 2.76", "O3 | -1.74 -2.14 -1.57 | 0.00 0.00 -0.01 | 0.00 0.00 | -1.34 -1.34", "O4 | 1.06 2.55 -2.18 | 0.09 0.13 -0.15 | 0.00 0.02 | -1.38 -1.37", "O5 | -2.14 0.62 -1.77 | -0.10 -0.01 -0.04 | 0.00 0.00 | -1.35 -1.35", "O6 | -2.75 0.70 1.11 | -0.02 -0.01 0.01 | 0.00 0.00 | -1.36 -1.36", "O7 | -2.24 -2.22 1.25 | 0.01 -0.02 -0.01 | 0.00 0.00 | -1.34 -1.34", "Hf5 | -1.44 1.63 2.47 | -0.02 -0.07 0.09 | 0.00 0.00 | 2.77 2.75", "O8 | 3.01 -2.12 1.17 | -0.02 0.01 -0.03 | 0.00 0.00 | -1.40 -1.42", "O9 | 0.78 3.68 0.21 | -0.04 -0.13 0.02 | 0.00 0.06 | -1.35 -1.34", "O10 | -0.63 0.84 4.32 | -0.12 0.18 0.24 | 0.00 0.00 | -1.37 -1.36"]}, "curves_in_HSE06": {"columns": "x | Q in u½Å | the cell's energy in eV above its own minimum, of F_O–v_Hf(-1) | of F_O–v_Hf(-2). Brackets mark a point that the curve leaves out, as one charge's electrons are changing their state there or before it, and a dash one that wasn't obtained.", "points": ["-0.24 | -1.75 | 2.639 | –", "-0.19 | -1.37 | 1.438 | –", "-0.13 | -0.96 | 0.631 | –", "-0.08 | -0.62 | 0.235 | (4.150)", "0.00 | 0.00 | 0.000 | (3.733)", "0.10 | 0.73 | 0.218 | 3.050", "0.20 | 1.45 | 0.701 | 2.241", "0.30 | 2.18 | 1.268 | 1.649", "0.40 | 2.90 | 1.808 | 1.257", "0.50 | 3.63 | 2.259 | 0.973", "0.60 | 4.35 | 2.550 | 0.717", "0.70 | 5.08 | 2.689 | 0.455", "0.80 | 5.81 | 2.739 | 0.223", "0.90 | 6.53 | 2.742 | 0.062", "1.00 | 7.26 | (2.741) | 0.000", "1.15 | 8.38 | (2.877) | 0.201", "1.26 | 9.14 | (3.202) | 0.646", "1.36 | 9.89 | (3.871) | 1.441", "1.46 | 10.60 | (5.032) | 2.705"]}, "host_crystal": {"primitive_cell_Å": ["5.1136 0.0000 -0.0068", "0.0000 5.1816 0.0000", "-0.8647 0.0000 5.2237"], "supercell_matrix": [[-1, 2, -1], [1, 2, 1], [2, -1, -1]], "nearest_image_Å": 12.4, "means_over_directions_in_r²SCAN": {"optical_permittivity": 4.55, "static_permittivity": 17.6, "mean_longitudinal_optical_phonon_meV": 83}, "masses_of_one_band_and_valley_in_HSE06": {"electron": {"density_of_states": 1.6, "harmonic_mean": 1.3}, "hole": {"density_of_states": 3.1, "harmonic_mean": 2.7}}}, "notes_on_the_results": {"notes_with_values_in_HSE06_unless_they_name_another_method": ["At the other charge's structure F_O–v_Hf(-1) has a lower electronic state than the one whose values are given: by 1.68 eV in HISS (net spin 2 μB) and 0.59 eV in r²SCAN (net spin 2 μB).", "This F_O–v_Hf(-2) lies 0.21 eV above the lowest that was found at that charge, and so is metastable. The level between the two charges' lowest states is at 1.93 eV from the valence band's edge.", "F_O–v_Hf(-2) is never the lowest charge (a negative U), by at least 0.10 eV: -1 and -3 are equal at 1.84 eV from the valence band's edge.", "In HSE06, DD-r²SCAN and HISS the carrier changes its orbital on the defect between the minima. The curves keep to one orbital, so barriers beyond that change are less sure.", "In HSE06, DD-r²SCAN and HISS an atom moves by over 0.6 Å, so one straight vibration describes the change only roughly.", "In r²SCAN the relaxation energy of F_O–v_Hf(-1) is from a calculated point that the curves leave out, where the carrier has partly spread. The extended curve passes above it, at 2.52 eV, since the spreading lowers that point and the extension can overshoot, so the hole's barrier is rough.", "In r²SCAN a curve has a hump between the minima, so the straight line is a poor path, and its barriers, phonon energies and cross-sections may be far off."]}, "run_times": ["HSE06 relaxation and search for lower electronic states in our DFT code, 4 runs (143 atoms): 30 to 62 s each on one H100.", "HSE06 in our DFT code: both charges' relaxations, the points of both curves, and the searches for lower electronic states (143 atoms): 374 s on one H100.", "HSE06 relaxation of the perfect supercell, and band edges in the primitive cell, in our DFT code (144 atoms): 19 s on one H200.", "HSE06 electron–phonon couplings with the band edges in our DFT code (143 atoms): 70 s on one H100.", "DD-r²SCAN in our DFT code: both charges' relaxations, the points of both curves, and the searches for lower electronic states (143 atoms): 602 s on one H100.", "DD-r²SCAN relaxation of the perfect supercell, and band edges in the primitive cell, in our DFT code (144 atoms): 26 s on one H200.", "HISS in our DFT code: both charges' relaxations, the points of both curves, and the searches for lower electronic states (143 atoms): 551 s on one H100.", "HISS relaxation of the perfect supercell, and band edges in the primitive cell, in our DFT code (144 atoms): 49 s on one H200.", "r²SCAN in our DFT code: both charges' relaxations, the points of both curves, and the searches for lower electronic states (143 atoms): 2,063 s on 32 vCPUs (AMD EPYC 9755).", "r²SCAN relaxation of the perfect supercell, and band edges in the primitive cell, in our DFT code (144 atoms): 21 s on 32 vCPUs (AMD EPYC)."]}